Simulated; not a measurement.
{"formula": "La2Mg17Ru4", "space_group": "I-42m", "property": "relaxed structure and formation energy", "method": {"name": "r²SCAN", "program": "dft", "known_error": "On alloys and other crystals with few anions or none in our tests, it missed measured formation enthalpies by 0.05 eV per atom and volumes by 1.5% on average. Its competing phases and elements may have used any of our builds. Put on one zero, their energies agreed within 0.13 meV per atom in nine of ten, but about one magnetic run in fifty ended in another state."}, "notes": ["A learned potential took the relaxation's first steps, and DFT finished it. No distortion of lower symmetry was looked for, except any that an order of spins or orbitals brings, so the crystal may be unstable against one.", "The hull is built from a list of measured and predicted phases of these elements, in the same method. Most of those were relaxed by a learned potential and then loosely by DFT, which in a few left the potential's cell as it was.", "In our tests the cohesive energies of 22 transition metals missed by 0.4 eV per atom on average, and a compound carries its elements' errors in proportion.", "The states at the Fermi level are averaged over about 0.1 eV.", "A label such as Mg1 counts that element's sites, in the structure's order.", "The formation energy is relative to double hcp La, hcp Mg and hcp Ru.", "Our list of phases has no other structure of this formula, so none was compared."], "structure": {"cell": {"a": 9.896, "c": 10.054}, "sites": [["La", "4e", 0, 0, 0.3472], ["Mg", "2a", 0, 0, 0], ["Mg", "8g", 0.3221, 0, 0.5], ["Mg", "8i", 0.2172, 0.2172, 0.0687], ["Mg", "16j", 0.0507, 0.2984, 0.8106], ["Ru", "8i", 0.1752, 0.1752, 0.3337]], "relaxed_in": "r²SCAN", "before_relaxation": {"source": "a guess, made by putting other elements into another crystal's structure, and relaxing or resizing it with learned potentials", "space_group": "I-42m", "cell": {"a": 9.909, "c": 10.083}, "sites": [["La", "4e", 0, 0, 0.3387], ["Mg", "2a", 0, 0, 0], ["Mg", "8g", 0.3197, 0, 0.5], ["Mg", "8i", 0.2147, 0.2147, 0.0678], ["Mg", "16j", 0.0509, 0.2992, 0.8105], ["Ru", "8i", 0.1762, 0.1762, 0.3324]]}}, "values": {"formation_energy_eV_per_atom": -0.114, "energy_above_hull_meV_per_atom": 10, "cohesive_energy_eV_per_atom": 2.82, "band_gap_eV": 0.0, "states_at_fermi_level_per_eV_per_atom": 0.49, "unenhanced_sommerfeld_coefficient_mJ_per_K2_per_mol_of_atoms": 1.15, "density_g_per_cm3": 3.69, "volume_Å3_per_atom": 21.41, "magnetic_order": "none", "dimensions_of_bonding": 3, "is_polar": false, "nearest_neighbours_Å": {"La–Ru": 2.46, "Mg–Ru": 2.73, "Mg–Mg": 2.91}, "neighbours": {"La": "2 Ru at 2.46 Å (174° apart), 1 La at 3.07 Å and 9 Mg (4 at 3.39, 1 at 3.49 and 4 at 3.54 Å)", "Mg1": "12 Mg (4 at 3.12 and 8 at 3.55 Å) and 2 La at 3.49 Å", "Mg2": "2 Ru at 2.81 Å, 9 Mg at 2.91 to 3.57 Å and 2 La at 3.54 Å", "Mg3": "2 Ru at 2.73 and 2.80 Å and 9 Mg at 2.91 to 3.35 Å", "Mg4": "2 Ru at 2.74 and 2.93 Å, 10 Mg at 3.02 to 3.57 Å and 1 La at 3.39 Å", "Ru": "1 La at 2.46 Å and 8 Mg at 2.73 to 2.93 Å"}, "lowest_mixture_of_other_formulas": [{"formula": "La2Mg17", "space_group": "P6_3/mmc", "share_of_atoms": 0.413, "formation_energy_eV_per_atom": -0.093, "structure_is_from": "the Materials Project"}, {"formula": "Mg3Ru2", "space_group": "P4_132", "share_of_atoms": 0.326, "formation_energy_eV_per_atom": -0.138, "structure_is_from": "the Materials Project"}, {"formula": "LaMg4Ru", "space_group": "Pmma", "share_of_atoms": 0.261, "formation_energy_eV_per_atom": -0.157, "structure_is_from": "Alexandria"}], "energy_above_that_mixture_meV_per_atom": 10}, "notes_on_the_results": {"notes": ["The relaxed crystal is itself among the listed phases, one built by analogy with a form of Ce₂Mg₁₇Ru₄.", "No lower state came from starting with parallel or opposed spins."]}, "run_times": {"relaxation_and_ground_state": ["The learned potential PET-MAD, first guess at the structure, which DFT may not use (23 atoms): 9 s on 4 vCPUs (AMD EPYC).", "r²SCAN single point, 2 runs (23 atoms): 23 s (4×4×4 k-mesh, light settings) and 52 s (3×3×3 k-mesh, spin-polarised) on 4 vCPUs (Intel Xeon).", "r²SCAN single point, 8 runs: from 14 s (23 atoms, 4×4×4 k-mesh, spin-polarised, light settings) to 30 s (46 atoms, 32 k-points, spin-polarised, light settings) on 16 vCPUs, summing to 2.7 min.", "r²SCAN relaxation (23 atoms, 5×5×5 k-mesh, 7 steps): 32 s on 16 vCPUs (AMD EPYC).", "r²SCAN single point with band energies (23 atoms, 5×5×5 k-mesh, bands at 59 k-points): 26 s on 16 vCPUs (AMD EPYC).", "Together these used 65 vCPU-minutes."]}}